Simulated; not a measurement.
{"material": "amorphous Ga₀.₉Si₀.₁O₁.₅₅ on Si", "family": "amorphous insulators on silicon, germanium and other cubic channels", "design": {"channel": "Si", "host": "Ga", "guest": "Si", "share": 0.1, "nitrogen": 0}, "what": "one cell of amorphous Ga₀.₉Si₀.₁O₁.₅₅", "formula": "Ga44O76Si5", "method": "Quenched from the melt with the learned potential PET-MAD, which also gave the vibrations, and relaxed with its cell in r²SCAN (our DFT code). The gap with vibrations is from one snapshot, so its difference from the gap at rest is noisy. A gap is at Γ. It passes over one filled level for every 20 anions, and up to as many empty ones that are spread over fewer than ten atoms. The optical permittivity is from r²SCAN in VASP.", "check_against_measurements": {"summary": "This method failed its check, against internal photoemission from one group on 12 channels and photoemission from seven groups on silicon. Between channels, a change in the insulator's conduction edge over the channel's valence edge was 0.68 eV off (root mean square), where 0.5 was allowed and predicting no change gives 0.70. A change of insulator was 0.69 eV off for electrons, against 0.64, and 0.87 for holes, against 0.92. Without silica, both were about twice as far off as predicting no change. Against internal photoemission, the conduction edges of insulators other than silica lay 0.5 eV too low on silicon, on average, and 0.5 eV too high on germanium. Barriers for holes were 0.7 eV too high on average, and Al₂O₃'s and HfO₂'s on silicon 0.9 to 2.3 eV too high. Nine of the alloy channels weren't compared, SiGe among them. The channel's gap, which the barrier for electrons subtracts, is unchecked, as are the density, the permittivity and the bonds.", "properties": {}}, "caveats": ["By our own rule, a cell is partly crystallised if its cations' strongest Bragg peak is over half a perfect crystal's. Glassy ones have 0.15 to 0.4 of it, and some lie between.", "The hybrid's gaps of these glasses can miss those of real films by about 2 eV either way. Silica's is 9.9 eV against a measured 8.9 (Afanas'ev and Stesmans, 2000)."], "quench_ps": 14.7, "partly_crystallised": false, "density_g_cm3": 4.527, "optical_permittivity_zz": 3.149, "gap_ev": {"r2scan": 2.743, "hse06": 3.905, "dielectric_dependent_pbe0": 5.328, "dielectric_dependent_pbe0_with_vibrations": 5.081}, "cations": {"Ga": {"anions_around": 4.386, "median_bond_angstrom": 1.882}, "Si": {"anions_around": 4.0, "median_bond_angstrom": 1.612}}, "largest_force_left_ev_angstrom": 0.032, "structure_from_learned_potential": {"lattice_angstrom": [[11.794, 0.0, 0.0], [0.0, 11.794, 0.0], [0.0, 0.0, 11.794]], "sites_fractional": [["Ga", 0.4184, 0.3752, 0.1257], ["O", 0.2016, 0.6596, 0.0951], ["O", 0.7738, 0.1097, 0.7775], ["O", 0.2826, 0.0332, 0.8129], ["Ga", 0.6226, 0.2551, 0.072], ["O", 0.2114, 0.699, 0.4222], ["O", 0.0941, 0.133, 0.535], ["Ga", 0.579, 0.3572, 0.7885], ["O", 0.7333, 0.5425, 0.2039], ["Si", 0.6492, 0.3045, 0.5285], ["Ga", 0.289, 0.0182, 0.9868], ["O", 0.0852, 0.3897, 0.4277], ["O", 0.3261, 0.462, 0.6774], ["Ga", 0.4134, 0.5843, 0.3959], ["O", 0.1275, 0.6106, 0.6155], ["Ga", 0.376, 0.9988, 0.6969], ["O", 0.6419, 0.2481, 0.9036], ["O", 0.318, 0.0285, 0.1561], ["O", 0.5756, 0.4041, 0.0829], ["O", 0.7765, 0.8247, 0.4354], ["O", 0.1788, 0.9128, 0.9787], ["Ga", 0.4969, 0.7444, 0.6824], ["O", 0.691, 0.3564, 0.6524], ["Si", 0.673, 0.8607, 0.5256], ["O", 0.5289, 0.5235, 0.312], ["Ga", 0.6718, 0.5812, 0.3374], ["O", 0.5305, 0.3571, 0.4878], ["O", 0.9781, 0.9566, 0.3938], ["Ga", 0.6763, 0.9609, 0.1275], ["O", 0.7216, 0.9527, 0.6103], ["Ga", 0.5543, 0.513, 0.9732], ["Ga", 0.0789, 0.7234, 0.5043], ["O", 0.6679, 0.8997, 0.9842], ["Ga", 0.2424, 0.1236, 0.487], ["Ga", 0.9372, 0.9465, 0.079], ["O", 0.7574, 0.3057, 0.1764], ["Ga", 0.0135, 0.2621, 0.4857], ["Ga", 0.4364, 0.285, 0.3899], ["O", 0.3798, 0.6817, 0.2699], ["O", 0.4708, 0.6126, 0.7525], ["Ga", 0.0358, 0.982, 0.5368], ["Ga", 0.8041, 0.2348, 0.3119], ["Ga", 0.8494, 0.3761, 0.6888], ["O", 0.1492, 0.8665, 0.5397], ["O", 0.9863, 0.797, 0.0706], ["Ga", 0.0015, 0.6294, 0.7137], ["O", 0.7469, 0.5745, 0.4669], ["Ga", 0.2724, 0.5493, 0.0182], ["O", 0.1871, 0.0622, 0.3477], ["Ga", 0.9321, 0.7708, 0.9211], ["O", 0.6007, 0.726, 0.2798], ["O", 0.8427, 0.4632, 0.0307], ["O", 0.2768, 0.3973, 0.0532], ["O", 0.3645, 0.8852, 0.3785], ["Si", 0.3779, 0.5238, 0.7926], ["O", 0.8409, 0.3203, 0.834], ["Ga", 0.6561, 0.0729, 0.6767], ["O", 0.2136, 0.2543, 0.7117], ["Ga", 0.0735, 0.1386, 0.2639], ["O", 0.9794, 0.647, 0.3939], ["O", 0.8181, 0.9281, 0.1857], ["O", 0.6135, 0.7529, 0.5791], ["Ga", 0.2184, 0.6744, 0.2617], ["O", 0.9155, 0.2839, 0.5949], ["Ga", 0.1841, 0.1567, 0.8219], ["O", 0.7455, 0.0829, 0.3441], ["Ga", 0.4687, 0.0784, 0.1461], ["Ga", 0.8372, 0.9511, 0.3449], ["O", 0.012, 0.0779, 0.1253], ["O", 0.2768, 0.5736, 0.8679], ["O", 0.4608, 0.2273, 0.0942], ["O", 0.6305, 0.162, 0.5473], ["O", 0.0286, 0.126, 0.8534], ["O", 0.453, 0.4336, 0.8697], ["O", 0.4911, 0.1502, 0.3301], ["O", 0.155, 0.5253, 0.2649], ["O", 0.583, 0.9275, 0.4395], ["O", 0.3911, 0.6659, 0.5331], ["O", 0.3043, 0.482, 0.4396], ["O", 0.5405, 0.9392, 0.2061], ["O", 0.8305, 0.1539, 0.986], ["Si", 0.7729, 0.2106, 0.8762], ["Ga", 0.5098, 0.6321, 0.18], ["O", 0.3095, 0.2667, 0.4874], ["Ga", 0.849, 0.6831, 0.4791], ["Ga", 0.9256, 0.0237, 0.793], ["Ga", 0.6606, 0.7486, 0.9329], ["O", 0.9576, 0.9606, 0.6638], ["O", 0.8925, 0.5167, 0.7489], ["O", 0.5865, 0.6568, 0.0332], ["Ga", 0.5449, 0.9477, 0.8891], ["Ga", 0.6018, 0.0818, 0.4087], ["O", 0.38, 0.8461, 0.6508], ["O", 0.5634, 0.8053, 0.8214], ["O", 0.4832, 0.2694, 0.7058], ["O", 0.4467, 0.003, 0.99], ["O", 0.7384, 0.3138, 0.4262], ["O", 0.7996, 0.6835, 0.9065], ["O", 0.6329, 0.1073, 0.1167], ["O", 0.9161, 0.4271, 0.2508], ["O", 0.9019, 0.929, 0.9197], ["Ga", 0.2649, 0.5604, 0.5671], ["Ga", 0.1787, 0.283, 0.0744], ["O", 0.3665, 0.3606, 0.2738], ["O", 0.5282, 0.0277, 0.7534], ["Ga", 0.3028, 0.8148, 0.5097], ["O", 0.941, 0.7216, 0.5979], ["Ga", 0.2185, 0.3906, 0.3307], ["O", 0.1738, 0.8274, 0.2261], ["Ga", 0.3446, 0.3005, 0.6492], ["Ga", 0.0148, 0.5052, 0.3347], ["Ga", 0.1454, 0.8011, 0.0702], ["Ga", 0.2615, 0.9464, 0.2732], ["O", 0.2231, 0.1653, 0.978], ["O", 0.354, 0.051, 0.5567], ["O", 0.9535, 0.1988, 0.3477], ["O", 0.0365, 0.6958, 0.8441], ["O", 0.0387, 0.3163, 0.0267], ["Ga", 0.9825, 0.1827, 0.9958], ["O", 0.4195, 0.5427, 0.084], ["Si", 0.8128, 0.4401, 0.1611], ["O", 0.6613, 0.4845, 0.857], ["Ga", 0.8124, 0.5159, 0.8912], ["Ga", 0.505, 0.8425, 0.3214], ["O", 0.1633, 0.2643, 0.2317]]}, "structure_after_r2scan": {"lattice_angstrom": [[12.072, -0.171, -0.084], [-0.171, 11.764, 0.036], [-0.084, 0.036, 11.429]], "sites_fractional": [["Ga", 0.419, 0.3753, 0.1181], ["O", 0.2191, 0.672, 0.1003], ["O", 0.7701, 0.1097, 0.7751], ["O", 0.2756, 0.0188, 0.8166], ["Ga", 0.6209, 0.2632, 0.0721], ["O", 0.232, 0.705, 0.4486], ["O", 0.0779, 0.1416, 0.5297], ["Ga", 0.5787, 0.3551, 0.7889], ["O", 0.7428, 0.5513, 0.1974], ["Si", 0.6436, 0.2995, 0.5232], ["Ga", 0.2879, 0.0167, 0.9912], ["O", 0.0902, 0.3965, 0.428], ["O", 0.3221, 0.457, 0.6775], ["Ga", 0.4354, 0.5659, 0.4076], ["O", 0.1327, 0.6065, 0.6234], ["Ga", 0.3747, 0.9901, 0.7051], ["O", 0.6456, 0.2481, 0.9032], ["O", 0.3205, 0.0383, 0.1584], ["O", 0.5728, 0.4115, 0.0803], ["O", 0.7839, 0.8286, 0.4413], ["O", 0.1688, 0.9204, 0.9965], ["Ga", 0.4934, 0.7281, 0.6734], ["O", 0.6873, 0.3529, 0.6494], ["Si", 0.6752, 0.8532, 0.5292], ["O", 0.5413, 0.522, 0.3083], ["Ga", 0.6808, 0.5909, 0.3318], ["O", 0.5285, 0.353, 0.4811], ["O", 0.9759, 0.9789, 0.3714], ["Ga", 0.6733, 0.9666, 0.128], ["O", 0.715, 0.9462, 0.6213], ["Ga", 0.5493, 0.5205, 0.9648], ["Ga", 0.0877, 0.7223, 0.512], ["O", 0.6646, 0.9052, 0.9812], ["Ga", 0.2277, 0.1333, 0.5122], ["Ga", 0.9353, 0.9452, 0.0788], ["O", 0.758, 0.3146, 0.1704], ["Ga", 0.0062, 0.2736, 0.4791], ["Ga", 0.4355, 0.2743, 0.3816], ["O", 0.3967, 0.6853, 0.2837], ["O", 0.458, 0.6167, 0.7804], ["Ga", 0.0278, 0.9874, 0.525], ["Ga", 0.7997, 0.2348, 0.3066], ["Ga", 0.8417, 0.3807, 0.6841], ["O", 0.1355, 0.8746, 0.5332], ["O", 0.9836, 0.7956, 0.0783], ["Ga", 0.0087, 0.6227, 0.7202], ["O", 0.7592, 0.5773, 0.4636], ["Ga", 0.2691, 0.5502, 0.0267], ["O", 0.1846, 0.0635, 0.3578], ["Ga", 0.9313, 0.768, 0.923], ["O", 0.6084, 0.7298, 0.2767], ["O", 0.8511, 0.4707, 0.0243], ["O", 0.2735, 0.3971, 0.0614], ["O", 0.3671, 0.8935, 0.3754], ["Si", 0.3696, 0.5151, 0.8], ["O", 0.84, 0.3211, 0.8324], ["Ga", 0.6503, 0.0688, 0.6765], ["O", 0.2296, 0.2171, 0.6871], ["Ga", 0.0636, 0.1285, 0.276], ["O", 0.9914, 0.6537, 0.3944], ["O", 0.8127, 0.9266, 0.1798], ["O", 0.619, 0.7405, 0.5796], ["Ga", 0.2379, 0.6811, 0.2759], ["O", 0.912, 0.2947, 0.5901], ["Ga", 0.1815, 0.1438, 0.8175], ["O", 0.7434, 0.0804, 0.3412], ["Ga", 0.4716, 0.0805, 0.1491], ["Ga", 0.8328, 0.9521, 0.3405], ["O", 0.0097, 0.0772, 0.1253], ["O", 0.2636, 0.5533, 0.8701], ["O", 0.4637, 0.2286, 0.0888], ["O", 0.6232, 0.1562, 0.5425], ["O", 0.0273, 0.1222, 0.8458], ["O", 0.4491, 0.4243, 0.8717], ["O", 0.4918, 0.1426, 0.3236], ["O", 0.1646, 0.5348, 0.2673], ["O", 0.5843, 0.9175, 0.4416], ["O", 0.4189, 0.6373, 0.5485], ["O", 0.3072, 0.4823, 0.4376], ["O", 0.5422, 0.9411, 0.2109], ["O", 0.8331, 0.1522, 0.9864], ["Si", 0.7729, 0.2108, 0.8763], ["Ga", 0.5147, 0.6325, 0.1785], ["O", 0.3183, 0.2586, 0.4862], ["Ga", 0.861, 0.6861, 0.4807], ["Ga", 0.9166, 0.0238, 0.7851], ["Ga", 0.6622, 0.7544, 0.9266], ["O", 0.9424, 0.965, 0.6487], ["O", 0.8864, 0.5217, 0.7442], ["O", 0.5888, 0.6606, 0.0298], ["Ga", 0.5389, 0.9416, 0.8895], ["Ga", 0.6013, 0.0706, 0.3997], ["O", 0.3813, 0.8377, 0.6511], ["O", 0.5652, 0.8063, 0.812], ["O", 0.484, 0.2667, 0.7039], ["O", 0.4425, 0.995, 0.9913], ["O", 0.7313, 0.3114, 0.4201], ["O", 0.7961, 0.6886, 0.9017], ["O", 0.6329, 0.1134, 0.1184], ["O", 0.9209, 0.4373, 0.2493], ["O", 0.9007, 0.9251, 0.9152], ["Ga", 0.2707, 0.5715, 0.5633], ["Ga", 0.1782, 0.2774, 0.0766], ["O", 0.3673, 0.3589, 0.2704], ["O", 0.5215, 0.0302, 0.7534], ["Ga", 0.2924, 0.8586, 0.5148], ["O", 0.9515, 0.721, 0.6046], ["Ga", 0.2212, 0.3914, 0.3272], ["O", 0.1776, 0.8267, 0.2429], ["Ga", 0.3517, 0.304, 0.645], ["Ga", 0.025, 0.5125, 0.3318], ["Ga", 0.1395, 0.8002, 0.0829], ["Ga", 0.2609, 0.9576, 0.2769], ["O", 0.2263, 0.1662, 0.9734], ["O", 0.3178, 0.0214, 0.5602], ["O", 0.9462, 0.2094, 0.34], ["O", 0.0363, 0.6901, 0.8568], ["O", 0.0456, 0.3151, 0.0179], ["Ga", 0.9824, 0.1821, 0.9925], ["O", 0.4184, 0.5472, 0.0817], ["Si", 0.8185, 0.4487, 0.1579], ["O", 0.6573, 0.4866, 0.8513], ["Ga", 0.8057, 0.5238, 0.8861], ["Ga", 0.4984, 0.8323, 0.3203], ["O", 0.1579, 0.2605, 0.2381]]}, "run_times": ["r²SCAN and HSE06 on the channel's crystal in our DFT code (8 atoms): 26 s on 16 vCPUs (Intel Xeon).", "melt, quench and vibrations of the glass with PET-MAD, 6 runs (125 atoms): 2,671 to 3,158 s each on 4 vCPUs (AMD EPYC).", "r²SCAN relaxation of the glass in our DFT code, 6 runs (125 atoms): 157 to 601 s each on 16 vCPUs (AMD EPYC, Intel Xeon).", "levels of the glass in our DFT code, once with HSE06 and twice with dielectric-dependent PBE0, 6 runs (125 atoms): 372 to 672 s each on 16 vCPUs (AMD EPYC).", "melt and quench of the insulator on the channel with PET-MAD, 10 runs (239 atoms): 637 to 1,332 s each on 16 vCPUs (AMD EPYC, Intel Xeon).", "r²SCAN relaxation of the stack in our DFT code, 10 runs (239 atoms): 122 to 452 s each on 16 vCPUs (AMD EPYC, Intel Xeon)."]}